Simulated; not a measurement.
{"step": "CHC* + O* → C2* + OH*", "face": "Mo(321)", "about": "Part of a network of reactions for the thermal atomic layer deposition of Mo on itself. The slab was cut from the crystal at rev-vdW-DF2's lattice (a = 3.149 Å), and is 8.2 Å thick, with its lowest 45% of atoms held. It has narrow (110) terraces, between close-packed steps. In rev-vdW-DF2's tests of this slab with Cl, CO and an adatom, a finer k-mesh than the energies' moved an energy of adsorption by up to 0.02 eV (0.9%), a wider cell (where the site was the same) by 0.010 eV (0.5%), and more held layers by 0.007 eV (0.4%), where the percentages are of those energies' mean size.", "method": "Plane-wave PAW DFT in our DFT code. rev-vdW-DF2 made the structures and vibrations, from starts that learned potentials proposed, and r²SCAN+rVV10, optB88-vdW and RPBE are single points on those structures. optB88-vdW is close kin to rev-vdW-DF2, so their agreement shows little, and RPBE has no dispersion, so it binds large fragments too weakly. A star marks what is adsorbed. Each fragment is alone in its cell on a clean face, where a film that grows is crowded and rough. Energies are electronic, with no zero-point energy unless they say so. The slab is Mo66, with its lowest 30 atoms held, in a cell of 1.11 nm² by 22.5 Å, with a dipole correction. Its k-mesh is 2×2 shifted for structures and 3×3 for energies, which are extrapolated from a Gaussian smearing of 0.2 eV. Each energy had a search for lower electronic states. rev-vdW-DF2's also tested for a magnet, and the other methods have spin only where it found one. Wavenumbers are with the slab held still, so by the reduced mass the stretch of a bond to one of its atoms is too low, by up to about half where that atom is much the lighter. Reactants and products are each at their lowest found, and apart, from runs that aren't among those timed here. Atoms count as bonded within 1.22 times the sum of their covalent radii plus 0.1 Å, and hollows of different stacking aren't told apart.", "search": "The learned potential PET-MAD began 18 scans and 40 guesses with the bonds half made, and refined the lowest, which it also tried at 24 other places. Another learned potential climbed from 32 copies of the lowest tops. DFT tried 3 of the lowest paths, and a lower one may exist. Moves between sites and conformers are taken to be faster than the step. One calculator jumped between all these structures, which is the likely cause of any warning on its trajectory's energy.", "known_errors": ["Against 15 barriers of small molecules on Ru, Rh, Ir and NiAl, derived from measurements (three are those of functionals that match molecular beams, one of them RPBE), the mean absolute error was 0.41 eV (46% of the mean size) in rev-vdW-DF2, 0.50 (55%) in r²SCAN+rVV10, 0.35 (39%) in optB88-vdW and 0.16 (18%) in RPBE. On average rev-vdW-DF2 put the 7 from the gas 0.56 eV (77%) too low, the 5 splittings on the surface 0.29 eV (31%) too low and the 3 recombinations 0.28 eV (22%) too high. In rev-vdW-DF2, 29 differences between them of over 0.2 eV (0.87 on average) were 58% off, and 86% had the right sign. So rev-vdW-DF2 missed our pass mark (0.2 eV and 25%, with differences under 50% off and 85% right in sign). RPBE met it. Trends between faces are barely tested. No measured case had a halogen, a precursor or a large ligand, or was on Mo or a silicide.", "A random 162 steps were searched again on PET-MAD alone, about three times as hard and from another seed. In rev-vdW-DF2 its top was over 0.1 eV lower (about 14% of a typical barrier) in 24, and that much higher in 11. Only 10 of the lower ones were converged saddles that lead to the products, and those were at most 0.5 eV lower.", "As a test of the program alone, VASP made r²SCAN+rVV10 single points on the same structures for 1099 steps of smaller fragments without spin. Its barriers differed from our DFT code's by a mean 0.004 eV (0.6% of their mean size), and by at most 0.03."], "outcome": "The top is a saddle that was converged on DFT's forces, with a negative curvature along its mode. DFT relaxations from its two sides gave the structures before and after it. Those could stop at 0.05 eV/Å, so either may be a shelf and no true minimum.", "top_above_the_reactants_eV": {"rev-vdW-DF2": 1.53, "r²SCAN+rVV10": 1.61, "optB88-vdW": 1.58, "RPBE": 1.51, "range": "0.10 eV, 6% of their mean size (0.08 eV without RPBE)"}, "reaction_energy_eV": {"rev-vdW-DF2": 0.57, "r²SCAN+rVV10": 0.55, "optB88-vdW": 0.54, "RPBE": 0.42, "range": "0.15 eV, 29% of their mean size (0.03 eV without RPBE)", "signs": "agree"}, "rates": {"about": "By transition-state theory, at kT/h over the highest in free energy of the top and the two sides, with no tunnelling, diffusion or count of equivalent paths. Where two fragments meet, a constant is per site, and is to be multiplied by both coverages. The adsorbate's atoms vibrate harmonically on a rigid slab, with imaginary modes and those under 50 cm⁻¹ raised to that, which understates the entropy of what is loosely bound.", "°C": [200, 300, 400], "forward": {"rev-vdW-DF2_zero_point_change_to_the_top_eV": -0.1, "rev-vdW-DF2_prefactor_over_the_top_at_300_°C_per_s": "6.3e+12", "log10_rate_constant_per_s": {"rev-vdW-DF2": [-2.4, 0.2, 2.1], "r²SCAN+rVV10": [-3.3, -0.4, 1.6], "optB88-vdW": [-3.0, -0.2, 1.8], "RPBE": [-2.2, 0.4, 2.3], "range": [1.1, 0.8, 0.7], "range_without_RPBE": [0.9, 0.6, 0.5]}}, "backward": {"rev-vdW-DF2_zero_point_change_to_the_top_eV": -0.11, "rev-vdW-DF2_prefactor_over_the_top_at_300_°C_per_s": "1.7e+12", "log10_rate_constant_per_s": {"rev-vdW-DF2": [3.2, 4.8, 5.9], "r²SCAN+rVV10": [2.1, 3.9, 5.1], "optB88-vdW": [2.4, 4.1, 5.3], "RPBE": [1.8, 3.6, 4.9], "range": [1.4, 1.2, 1.0], "range_without_RPBE": [1.1, 0.9, 0.8]}}}, "in_rev-vdW-DF2": {"apart": {"CHC*": "C to 4 Mo; C to 3 Mo", "O*": "O to 3 Mo", "C2*": "C to 4 Mo; C to 3 Mo", "OH*": "O to 2 Mo"}, "along_the_path": {"before": {"eV_against_the_top_on_the_structures_mesh": -1.01, "parting_C2–H3_Å": 1.11, "forming_H3–O4_Å": 2.55, "bonded": "C to 3 Mo; C to 4 Mo; O to 2 Mo"}, "top": {"eV_against_the_top_on_the_structures_mesh": 0.0, "parting_C2–H3_Å": 1.41, "forming_H3–O4_Å": 1.29, "bonded": "C to 3 Mo; C to 4 Mo; H to 1 Mo; O to 2 Mo"}, "after": {"eV_against_the_top_on_the_structures_mesh": -0.84, "parting_C2–H3_Å": 2.62, "forming_H3–O4_Å": 0.98, "bonded": "C to 3 Mo; C to 4 Mo; O to 2 Mo"}}, "at_the_top": {"bonds_to_the_slab_Å": {"C1–Mo(s)": [2.04, 2.13, 2.19], "C2–Mo(s)": [2.26, 2.26, 2.28, 2.33], "H3–Mo(s)": [2.01], "O4–Mo(s)": [1.92, 2.15]}, "own_bonds_Å": {"C1–C2": 1.4}, "bader_charge_e": -2.26, "bader_charges_e": {"C1": -0.79, "C2": -0.82, "H3": 0.38, "O4": -1.04}, "work_function_eV": {"clean": 4.45, "with_it": 4.72}, "d_band_centre_of_the_bonded_atoms_when_clean_eV": -0.2, "largest_move_of_a_slab_atom_Å": 0.19, "wavenumbers_cm-1": "1525i 238 297 376 418 439 537 563 580 1028 1196 1373", "structure_Å": "C1 0.00 0.00 0.31; C2 0.17 -1.39 0.29; H3 -0.76 -1.73 1.30; O4 -1.98 -2.06 1.53; Mo(s) -1.11 -0.68 -1.45; Mo(s) -0.14 1.82 -0.61; Mo(s) 1.88 -0.14 -0.69; Mo(s) 1.00 -2.59 -1.44; Mo(s) -1.02 -3.29 0.05; Mo(s) -3.18 -1.45 0.15"}}, "run_times": ["a search for a fragment's poses with the learned potential PET-MAD (69 atoms): 71 s on 16 vCPUs (Intel Xeon).", "a search for a step's saddles with the learned potential PET-MAD (70 atoms): 907 s on 16 vCPUs (AMD EPYC).", "rev-vdW-DF2 search for a saddle and its ends in our DFT code, with the learned potential PET-MAD choosing the steps (70 atoms): 731 s on 16 vCPUs (Intel Xeon).", "rev-vdW-DF2 relaxation of a slab in our DFT code (66 atoms): 29 s on 16 vCPUs (AMD EPYC).", "rev-vdW-DF2 single point on a slab in our DFT code, with a search for lower electronic states, 3 runs (66 to 70 atoms): 15 to 315 s each on 16 vCPUs (AMD EPYC).", "r²SCAN+rVV10 single point on a slab in our DFT code, with a search for lower electronic states, 2 runs (66 to 70 atoms): 109 to 122 s each on 16 vCPUs (AMD EPYC).", "optB88-vdW single point on a slab in our DFT code, with a search for lower electronic states, 2 runs (66 to 70 atoms): 31 to 115 s each on 16 vCPUs (AMD EPYC, Intel Xeon).", "RPBE single point on a slab in our DFT code, with a search for lower electronic states, 2 runs (66 to 70 atoms): 29 to 61 s each on 16 vCPUs (AMD EPYC, Intel Xeon).", "searches for saddles and their ends with a learned potential, and not DFT (70 atoms): 24 s on one shared H100.", "rev-vdW-DF2 force constants of an adsorbate by finite differences in our DFT code (70 atoms): 746 s on 16 vCPUs (Intel Xeon)."]}